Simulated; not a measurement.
{"formula": "YScPdCu", "space_group": "Amm2", "property": "electric field gradients and quadrupole couplings", "method": {"name": "r²SCAN", "program": "our DFT code", "known_error": "In our tests on 74 crystals, 83 quadrupole couplings of various elements lay typically 10% from the measured ones, and within 25% four times in five, though small ones can be far off."}, "notes": ["The gradients are for atoms at rest. Vzz is the tensor's principal value of largest size. A coupling is the size of eQVzz/h, for the isotope's tabulated quadrupole moment Q (Stone, IAEA, INDC(NDS)-0833, 2021).", "The gradient at Pd is what is left of large parts that cancel. In our repeats of gradients over 0.3 × 10²¹ V/m² that passed our other checks, our DFT code's and VASP's sizes differed by over a quarter at 3 of 36 sites of Pd and 12 of 55 of Pt."], "caution": "Some of these results are doubtful; see the notes after them.", "values": {"sites": {"Y": {"Vzz_1e21_V_per_m2": 1.43, "asymmetry": 0.06}, "Sc": {"Vzz_1e21_V_per_m2": 1.27, "asymmetry": 0.58, "isotope": "45Sc", "quadrupole_coupling_size_MHz": 6.73, "highest_NQR_line_MHz": 1.39}, "Pd": {"Vzz_1e21_V_per_m2": -10.3, "asymmetry": 0.48, "isotope": "105Pd", "quadrupole_coupling_size_MHz": 164, "highest_NQR_line_MHz": 47.3}, "Cu": {"Vzz_1e21_V_per_m2": 3.75, "asymmetry": 0.54, "Vzz_axis": "along b", "isotope": "63Cu", "quadrupole_coupling_size_MHz": 19.9, "highest_NQR_line_MHz": 10.4}}}, "structure": {"cell": {"a": 4.409, "b": 3.582, "c": 10.186}, "sites": [["Y", "2a", 0, 0, 0], ["Sc", "2b", 0.5, 0, 0.2787], ["Pd", "2a", 0, 0, 0.7232], ["Cu", "2b", 0.5, 0, 0.5669]], "relaxed_in": "r²SCAN", "starting_structure": "a calculated one from the Alexandria database"}, "ground_state": {"method": "r²SCAN", "program": "our DFT code", "energy_above_hull_meV_per_atom": 46, "magnetic_order": "none"}, "notes_on_the_results": {"notes": ["By Löwdin's projections, Cu's d orbitals hold 9.70 electrons, and dxy + dx²−y² − (dxz + dyz)/2 − dz² is −0.01, with z along the axis of Vzz. These counts move charge from anions to cations, so they compare only between sites with like neighbours, and to about 0.03 electron. A positive imbalance makes Vzz more positive, but uneven p orbitals, which aren't counted, often outweigh it.", "At Y, Sc and Pd, a coarser mesh of k-points may change the gradient by up to a quarter, or by 0.04 × 10²¹ V/m² where it is small."]}, "run_times": {"this_property": ["Our DFT code, r²SCAN single point with electric field gradients, 2 runs (4 atoms): 25 s (5,040 k-points) and 51 s (12,342 k-points) on 16 vCPUs (AMD EPYC).", "Our DFT code, r²SCAN single point (4 atoms, 2,646 k-points): 77 s on 4 vCPUs (AMD EPYC).", "Together these used 25 vCPU-minutes."]}}